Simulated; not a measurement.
{"formula": "AgH3F4", "space_group": "R-3c", "property": "relaxed structure and formation energy", "method": {"name": "r²SCAN", "program": "dft", "known_error": "On oxides and halides in our tests, it missed measured formation enthalpies by 0.07 eV per atom and volumes by 1% on average. Its competing phases and elements may have used any of our builds. Put on one zero, their energies agreed within 0.13 meV per atom in nine of ten, but about one magnetic run in fifty ended in another state."}, "notes": ["The hull is built from a list of measured and predicted phases of these elements, in the same method. Most of those were relaxed by a learned potential and then loosely by DFT, which in a few left the potential's cell as it was.", "In our tests the cohesive energies of 22 transition metals missed by 0.4 eV per atom on average, and a compound carries its elements' errors in proportion.", "The formation energy leaves out zero-point energy, which matters with so much hydrogen.", "A label such as F1 counts that element's sites, in the structure's order.", "The formation energy is relative to fcc Ag, H₂ molecules and F₂ molecules.", "Our list of phases has no other structure of this formula, so none was compared.", "r²SCAN puts Cu's and Ag's filled d levels too high, so such a compound's gap is typically 1 to 2 eV too narrow, and can close."], "caution": "Some of these results are doubtful; see the notes after them.", "structure": {"cell": {"a": 7.092, "c": 10.974}, "sites": [["Ag", "6b", 0, 0, 0], ["H", "18e", 0.1983, 0, 0.25], ["F", "6a", 0, 0, 0.25], ["F", "18e", 0.3374, 0, 0.25]], "relaxed_in": "r²SCAN", "before_relaxation": {"source": "a calculated one, made by putting other elements into a structure from the Materials Project or the Crystallography Open Database and relaxing it with the learned potential PET-OMat", "space_group": "R-3c", "cell": {"a": 6.822, "c": 14.588}, "sites": [["Ag", "6b", 0, 0, 0], ["H", "18e", 0.199, 0, 0.25], ["F", "6a", 0, 0, 0.25], ["F", "18e", 0.3482, 0, 0.25]]}}, "values": {"formation_energy_eV_per_atom": -1.554, "energy_above_hull_meV_per_atom": 0, "cohesive_energy_eV_per_atom": 3.23, "band_gap_eV": 3.12, "gap_is_direct": true, "least_direct_gap_eV": 3.12, "density_g_per_cm3": 3.9, "volume_Å3_per_atom": 9.96, "magnetic_order": "none", "dimensions_of_bonding": 3, "is_polar": false, "nearest_neighbours_Å": {"H–F": 0.99, "Ag–F": 2.52}, "neighbours": {"Ag": "8 F (6 at 2.52 and 2 at 2.74 Å) [AgF₈ cube]", "H": "1 F at 0.99 Å, facing 1 F at 1.41 Å (F–H···F 180°)", "F1": "3 H at 1.41 Å (bonded to other atoms) and 2 Ag at 2.74 Å (Ag–F–Ag 180°)", "F2": "1 H at 0.99 Å and 2 Ag at 2.52 Å (Ag–F–Ag 126°)"}, "lowest_mixture_of_other_formulas": [{"formula": "AgH4F5", "space_group": "I4_1/a", "share_of_atoms": 0.833, "formation_energy_eV_per_atom": -1.572, "structure_is_by_analogy": true}, {"formula": "AgHF2", "space_group": "I4/mcm", "share_of_atoms": 0.167, "formation_energy_eV_per_atom": -1.444, "structure_is_by_analogy": true}], "energy_above_that_mixture_meV_per_atom": -4}, "notes_on_the_results": {"notes": ["DFT reaches this structure both by itself and after a learned potential has taken the relaxation's first steps. No distortion of lower symmetry was looked for, except any that an order of spins or orbitals brings, so the crystal may be unstable against one.", "The crystal's relaxation moved far from the starting structure.", "Through its 8 F, Ag shares corners with 8 Ag.", "The relaxed crystal is itself among the listed phases, one built by analogy with a form of KH₃F₄.", "No moments survive from a start with parallel spins.", "The band gap is direct, at Γ. The valence bands are as high at the zone-boundary point k = (0, 0.5, 1), to within 0.01 eV. Here k is in the reciprocal axes of the conventional cell."]}, "run_times": {"relaxation_and_ground_state": ["The learned potential PET-MAD, first guess at the structure, which DFT may not use (16 atoms): 23 s on 4 vCPUs (Intel Xeon).", "r²SCAN single point, 2 runs (16 atoms, spin-polarised): 9 s (80 k-points) and 10 s (4×4×4 k-mesh) on 4 vCPUs (Intel Xeon).", "r²SCAN relaxation, 3 runs (16 atoms): from 11 s (80 k-points, 8 steps) to 12 s (50 k-points, 11 steps) on 4 vCPUs (Intel Xeon), summing to 34 s.", "r²SCAN relaxation (16 atoms, 7×7×7 k-mesh, 2 steps): 4 s on 16 vCPUs (AMD EPYC).", "r²SCAN single point with band energies, 2 runs (16 atoms, 80 k-points): 4 s (bands at 10 k-points) and 7 s (bands at 51 k-points) on 4 vCPUs (Intel Xeon).", "Together these used 6.9 vCPU-minutes."]}}